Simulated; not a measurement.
{"formula": "La3AsPO", "space_group": "P2_1/m", "property": "plasma frequency and Fermi velocity", "method": {"name": "r²SCAN+rVV10", "program": "The DFT code and BoltzTraP2 26.3.1", "known_error": "In our tests on 28 metals, its plasma frequencies missed the measured ones by 13% in the median and were mostly too high, most of all in the magnets Fe and FeSn, at 1.7 and 2.6 times the measured."}, "notes": ["BoltzTraP2 interpolated the bands from 468 irreducible k-points. The sums over the Fermi surface are at 300 K, without spin–orbit coupling. The plasma frequency is Drude's, unscreened. All electrons are taken to have one mean free path λ, which isn't calculated. Correlations that make electrons heavier are left out.", "These are the figures of the magnetic order that is given, and can change much with that order."], "caution": "The crystal's structure or ground state is in some doubt; see the notes after the results.", "values": {"plasma_frequency_eV": 2.13, "rms_fermi_velocity_1e5_m_per_s": 3.57, "resistivity_times_mean_free_path_1e-16_ohm_m2": 42.5, "lowest_plasma_frequency_eV": 1.55, "highest_plasma_frequency_eV": 2.39, "resistivity_times_mean_free_path_along_best_axis_1e-16_ohm_m2": 36.6, "resistivity_times_mean_free_path_along_worst_axis_1e-16_ohm_m2": 61.7, "spin_polarisation_of_current_percent": -6}, "structure": {"cell": {"a": 8.72, "b": 4.177, "c": 9.095, "beta": 100.53}, "sites": [["La", "2e", 0.0856, 0.25, 0.3307], ["La", "2e", 0.3207, 0.25, 0.9869], ["La", "2e", 0.6058, 0.25, 0.3538], ["As", "2e", 0.666, 0.25, 0.7151], ["P", "2e", 0.1546, 0.25, 0.6583], ["O", "2e", 0.5886, 0.25, 0.0894]], "relaxed_in": "r²SCAN+rVV10", "starting_structure": "a calculated one from the Alexandria database"}, "ground_state": {"method": "r²SCAN+rVV10", "program": "dft", "energy_above_hull_meV_per_atom": 33, "magnetic_order": "ferromagnetic", "kind_of_order_is_decided_in_this_method": false}, "notes_on_the_results": {"notes": ["The plasma frequency is 2.39 eV along b, 2.35 along a and 1.55 normal to the ab plane, with a root mean square of 2.13.", "The resistivity times λ is 36.6 × 10⁻¹⁶ Ω m² at 4° from a, 36.9 along b and 61.7 at 4° from the normal to the ab plane, with a harmonic mean of 42.5.", "The mean plasma frequency is 1.46 eV for the majority spin and 1.55 eV for the minority spin, which add in squares. In these sums the two spins have 0.12 and 0.25 states per eV and atom, with root-mean-square velocities of 4.27 and 3.17 × 10⁵ m/s. With one relaxation time, the current's spin polarisation is 6%, in favour of the minority spin.", "The remaining notes are on the crystal's structure and ground state.", "The magnetic order is undecided, since no order with opposed spins was tried. DFT often gives a metal weak moments that the real one lacks, so this one's may not be real."]}, "run_times": {"this_property": ["r²SCAN+rVV10 single point with band energies, 5 runs (12 atoms, 300 k-points, spin-polarised): from 61 s (bands at 72 k-points) to 97 s (bands at 468 k-points) on 16 vCPUs (AMD EPYC), summing to 6.6 min.", "BoltzTraP2, band interpolation and Boltzmann transport, 3 runs (12 atoms): from 3 s (7 bands, 72 irreducible k-points) to 4 s (8 bands, 468 irreducible k-points) on 4 vCPUs (AMD EPYC), summing to 11 s.", "Together these used 1.8 vCPU-hours."]}}